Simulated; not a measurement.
{"capacitor": "A film of tetragonal (P4mm) KNbO₃ (001), 17 cation planes thick, ending in KO, at the polar bulk's lattice, between Pt(001) electrodes", "model": "It's a periodic stack at 0 K, which starts as one domain with abrupt, coherent interfaces, though the search may move their outermost anions. One slab of the electrode joins the film's top to the next image's bottom, which shorts the capacitor. The cell's area is 15.8 Å², each plane has 1 of the film's cations, and the electrodes are strained onto it. All but three planes at each face of the film move sideways as one, so in its middle the octahedra can't tilt, nor the film polarise in its plane. Each electrode is centred on the fourfold axis of a simple perovskite's cell, and the stack is held to whatever symmetry it has.", "method": "Plane-wave PAW DFT in VASP 6.6.1 at 520 eV, with 6 irreducible k-points, Gaussian smearing of 0.15 eV and no spin. For each face the learned potential PET-MAD proposed structures, from the registries that keep a simple perovskite's fourfold axis, at one orientation of the electrode. The whole stack's atoms and its third cell vector were then relaxed in r²SCAN+rVV10, with PET-MAD proposing the steps. Every other method is a single point on that structure. A barrier is the distance from the Fermi level to the film's band edge, extrapolated to its outermost cations along the straight line of the electrostatic potential at its middle's atoms, whose slope is the field. In a polar (001) fluorite that line is fitted with a tail from each face, which falls to 31% a plane, so its field is the one that the middle would have without the faces' distortions. r²SCAN+rVV10's edges are those of a crystal that repeats the film's middle, on a Γ-centred mesh and without spin–orbit coupling. Each other method's edges are those, moved by its difference from r²SCAN+rVV10 in the bulk. r²SCAN+rVV10, PBEsol, LDA and RPBE, whose gaps are too small, are each self-consistent in the whole stack, as is TASK, whose gap is wider. The values with HSE06's edges keep r²SCAN+rVV10's potential and Fermi level in the stack. The polarisation is the Berry phase of the crystal that repeats the middle, and the displacement field adds the electrons' response to the film's field, by PBEsol's optical permittivity. A layer's offset is null where it lacks a fifth or more of the bulk's anions. A contact is a pair within 1.2 times the sum of its covalent radii, and isn't a bond where anions lie between two metals.", "known_errors": "These ideal interfaces miss our marks against measured ones, which are rough, oxidised and full of defects. Our 52 barriers with HSE06's edges are a mean of 0.6 eV (28%) off, counting three that we couldn't calculate as wholly wrong, and their changes between electrodes 0.47 eV (94%), with 71% of signs right. In GaN the Fermi level always came out too near the valence band, by up to 1.2 eV. In our own tests, HSE06 in the whole stack differed from its edges alone by a mean of 0.15 eV, and by up to 0.7 (25%). An electrode twice as thick moved two stacks' barriers by up to 0.07 eV (3%), and Quantum ESPRESSO matched VASP's PBEsol barriers to a mean of 0.01 eV (under 1%). The barriers' changes on switching also miss our mark. Eight are a mean of 0.7 eV (130%) from measured ones, which is worse than guessing no change. SrRuO₃'s screening length on BaTiO₃ is 2.1 and 3.4 times two measured ones. An electrode twice as thick moved two stacks' changes by 0.05 eV (14 and 10%). Faces of nearly the same energy can have very different barriers, and the search can miss a lower one. Between HfO₂, Hf₀.₅Zr₀.₅O₂ and ZrO₂ on one electrode, beyond the usual shift between those films, 30% of the barriers differed by over 0.25 eV (14% of their mean), and the worst by 2.5 eV, which can reverse the change on switching. So such a difference may come from the face that was found, and not from the film or electrode.", "numerical_checks": "The relaxation took 11 DFT points, and left a largest force of 0.015 eV/Å. A single point with spin ended with moments of up to 0.28 µB, on Pt, and an energy 0.014 eV a cell lower. A finer k-mesh moves PBEsol's barriers by up to 0.035 eV (2.2% of its gap), and the voltage across the film from -0.759 to -0.764 V (by 1%). Spin moves r²SCAN+rVV10's barriers by up to 0.006 eV (0.3% of its gap), and the voltage across the film from -0.868 to -0.870 V (by 0%).", "doubts": ["Some of these results are doubtful; see the notes after them."], "the_film's_bulk": {"lattice": "stress-free", "atoms_in_its_cell": 5, "that_cell's_r²SCAN+rVV10_edges_A": [3.97, 3.97, 4.063], "angles_deg": [90.0, 90.0, 90.0], "gaps_eV": {"r²SCAN+rVV10": 1.98, "PBEsol": 1.55, "LDA": 1.53, "RPBE": 1.64, "TASK": 2.44, "HSE06": 2.91}, "the_polar_phase's_r²SCAN+rVV10_polarisation_across_the_film_uC_per_cm2": 37.8, "its_PBEsol_optical_permittivity": 5.02}, "the_electrodes": {"crystal": "fcc Pt", "face": "Pt(001)", "r²SCAN+rVV10_bulk_a_b_c_A": [3.935, 3.935, 3.935], "principal_strains_to_fit_the_film_percent": [0.9, 0.9], "atomic_planes": 5, "atoms_in_its_first_plane": {"Pt": 2}}, "on_switching": {"about": "The downward state is the upward one inverted. Each electrode keeps one registry in both polarities, but its bonding can change. The effective screening length is ε₀ times the barrier's change over the displacement field's, and is negative where that bonding outweighs the imperfect screening.", "either_electrode": {"electron_barrier_with_the_polarisation_pointing_away_less_towards_it_eV": {"r²SCAN+rVV10": 0.87, "PBEsol": 0.76, "LDA": 0.76, "RPBE": 0.78, "TASK": 0.94, "the_methods_agree_in_sign": "yes", "PBEsol_on_a_finer_k-mesh": 0.76, "r²SCAN+rVV10_with_spin": 0.87}, "r²SCAN+rVV10_effective_screening_length_A": 0.147}}, "polarised_upwards": {"outcome": "It stays polar, with 73% of the bulk's polarisation across its middle.", "between_the_outermost_cation_planes_A": 31.71, "barriers_at_the_bottom_and_top_eV": {"HSE06's edges on r²SCAN+rVV10's line-up": {"for_electrons": [1.5, 0.63], "for_holes": [1.4, 2.27]}, "r²SCAN+rVV10": {"for_electrons": [1.28, 0.41], "for_holes": [0.7, 1.57]}, "PBEsol": {"for_electrons": [0.99, 0.23], "for_holes": [0.55, 1.31]}, "LDA": {"for_electrons": [0.97, 0.21], "for_holes": [0.55, 1.31]}, "RPBE": {"for_electrons": [1.05, 0.27], "for_holes": [0.59, 1.37]}, "TASK": {"for_electrons": [1.57, 0.63], "for_holes": [0.87, 1.81]}, "PBEsol_on_a_finer_k-mesh": {"for_electrons": [0.96, 0.2], "for_holes": [0.58, 1.35]}, "r²SCAN+rVV10_with_spin": {"for_electrons": [1.27, 0.4], "for_holes": [0.7, 1.57]}}, "upward_field_in_the_film_MV_per_cm": {"r²SCAN+rVV10": -2.7, "PBEsol": -2.4, "LDA": -2.4, "RPBE": -2.5, "TASK": -3.0}, "r²SCAN+rVV10_in_the_middle": {"upward_polarisation_of_its_structure_at_no_field_uC_per_cm2": 27.4, "upward_displacement_field_uC_per_cm2": 26.2, "strain_across_the_film_percent": -0.8}, "r²SCAN+rVV10_cation_planes_from_the_bottom": {"height_A": [0.0, 1.78, 3.77, 5.82, 7.78, 9.85, 11.81, 13.88, 15.84, 17.91, 19.86, 21.93, 23.89, 25.96, 27.9, 30.0, 31.71], "cations'_offset_above_their_layer's_anions_A": [0.34, 0.06, 0.09, 0.11, 0.07, 0.11, 0.06, 0.11, 0.06, 0.11, 0.06, 0.11, 0.06, 0.11, 0.05, 0.13, -0.19], "that_offset_in_the_bulk_A": [0.11, 0.16, 0.11, 0.16, 0.11, 0.16, 0.11, 0.16, 0.11, 0.16, 0.11, 0.16, 0.11, 0.16, 0.11, 0.16, 0.11], "states_at_the_Fermi_level_per_eV_and_cation": [0.026, 0.028, 0.00095, 0.0019, 3.2e-05, 0.00017, 1.9e-06, 2.3e-05, 1.7e-07, 3.8e-05, 6.2e-07, 0.00035, 6.7e-06, 0.0037, 0.00018, 0.045, 0.019], "cations'_mean_Bader_charge_e": [0.8, 2.84, 0.83, 2.86, 0.83, 2.86, 0.83, 2.86, 0.83, 2.86, 0.83, 2.86, 0.83, 2.86, 0.83, 2.82, 0.8]}, "r²SCAN+rVV10_interfaces": {"bottom": {"outermost_cations_to_the_electrode's_first_plane_A": 2.56, "that_plane's_buckling_A": 0.46, "outermost_non-metals'_heights_beyond_those_cations_A": {"O": [0.34]}, "contacts_from_the_film_to_the_electrode": [{"pair": "O–Pt", "per_nm2": 6.3, "shortest_and_mean_A": [1.99, 1.99]}, {"pair": "K–Pt", "per_nm2": 31.7, "shortest_and_mean_A": [2.79, 3.48]}], "Bader_charge_of_the_electrode's_nearer_half_e_per_nm2": 1.2, "outermost_non-metals'_mean_Bader_charges_e": {"O": -1.05}, "search": "Of 4 structures relaxed on PET-MAD, no other was distinct and low enough to try in DFT."}, "top": {"outermost_cations_to_the_electrode's_first_plane_A": 2.57, "that_plane's_buckling_A": 0.44, "outermost_non-metals'_heights_beyond_those_cations_A": {"O": [0.19]}, "contacts_from_the_film_to_the_electrode": [{"pair": "O–Pt", "per_nm2": 6.3, "shortest_and_mean_A": [2.16, 2.16]}, {"pair": "K–Pt", "per_nm2": 31.7, "shortest_and_mean_A": [2.79, 3.49]}], "Bader_charge_of_the_electrode's_nearer_half_e_per_nm2": 0.42, "outermost_non-metals'_mean_Bader_charges_e": {"O": -1.09}, "search": "Of 4 structures relaxed on PET-MAD, no other was distinct and low enough to try in DFT."}}, "r²SCAN+rVV10_structure": {"formula": "K9O25Nb8Pt10", "cell_A": [[3.97, 0.0, 0.0], [0.0, 3.97, 0.0], [0.0, 0.0, 44.702]], "atoms_x_y_z_A": "Pt 1.98 0.00 -4.55; Pt 0.00 1.98 -4.55; Pt 0.00 0.00 -2.79; Pt 1.98 1.98 -2.33; O 1.98 1.98 -0.34; K 0.00 0.00 0.00; O 1.98 0.00 1.73; O 0.00 1.98 1.73; Nb 1.98 1.98 1.78; O 1.98 1.98 3.68; K 0.00 0.00 3.77; O 1.98 0.00 5.71; O 0.00 1.98 5.71; Nb 1.98 1.98 5.82; O 1.98 1.98 7.71; K 0.00 0.00 7.78; O 1.98 0.00 9.73; O 0.00 1.98 9.73; Nb 1.98 1.98 9.85; O 1.98 1.98 11.74; K 0.00 0.00 11.81; O 1.98 0.00 13.77; O 0.00 1.98 13.77; Nb 1.98 1.98 13.88; O 1.98 1.98 15.77; K 0.00 0.00 15.84; O 1.98 0.00 17.79; O 0.00 1.98 17.79; Nb 1.98 1.98 17.91; O 1.98 1.98 19.80; K 0.00 0.00 19.86; O 1.98 0.00 21.82; O 0.00 1.98 21.82; Nb 1.98 1.98 21.93; O 1.98 1.98 23.83; K 0.00 0.00 23.89; O 1.98 0.00 25.85; O 0.00 1.98 25.85; Nb 1.98 1.98 25.96; O 1.98 1.98 27.86; K 0.00 0.00 27.90; O 1.98 0.00 29.86; O 0.00 1.98 29.86; Nb 1.98 1.98 30.00; K 0.00 0.00 31.71; O 1.98 1.98 31.89; Pt 1.98 1.98 34.06; Pt 0.00 0.00 34.50; Pt 1.98 0.00 36.26; Pt 0.00 1.98 36.26; Pt 0.00 0.00 38.20; Pt 1.98 1.98 38.21"}}, "notes_on_the_results": {"doubts": ["In this stack, in PBEsol, LDA and RPBE a band edge at a face is within 0.3 eV of the Fermi level or past it, which may pin those methods there."]}, "run_times": ["r²SCAN+rVV10 relaxation of the film's bulk crystal in VASP (5 atoms): 540 s on 32 vCPUs (AMD EPYC).", "r²SCAN+rVV10, PBEsol, LDA, RPBE, TASK band edges of the film's bulk crystal in VASP (5 atoms): 44 s on 32 vCPUs (AMD EPYC).", "HSE06 band edges of the film's bulk crystal in VASP (5 atoms): 736 s on 32 vCPUs (AMD EPYC).", "r²SCAN+rVV10 Berry phases and PBEsol optical permittivity of the film's bulk crystal in VASP (5 atoms): 486 s on 32 vCPUs (AMD EPYC).", "r²SCAN+rVV10 relaxation of an electrode's bulk crystal in VASP (4 atoms): 309 s on 16 vCPUs (AMD EPYC).", "search for an interface's structure with the learned potential PET-MAD, 2 runs (27 atoms): 29 to 34 s each on 8 vCPUs (AMD EPYC).", "first relaxation of a capacitor with the learned potential PET-MAD (52 atoms): 13 s on 8 vCPUs (AMD EPYC).", "r²SCAN+rVV10 relaxation of a capacitor in VASP, with steps from PET-MAD (52 atoms): 2,937 s on 32 vCPUs (Intel Xeon).", "r²SCAN+rVV10 single point of a capacitor in VASP, with Bader charges by critic2 (52 atoms): 348 s on 32 vCPUs (AMD EPYC).", "PBEsol, LDA, RPBE single points of a capacitor in VASP (52 atoms): 239 s on 32 vCPUs (AMD EPYC).", "PBEsol single point of a capacitor in VASP (52 atoms): 368 s on 32 vCPUs (AMD EPYC).", "r²SCAN+rVV10 single point of a capacitor with spin in VASP (52 atoms): 689 s on 32 vCPUs (AMD EPYC).", "TASK single point of a capacitor in VASP (52 atoms): 304 s on 32 vCPUs (AMD EPYC).", "r²SCAN+rVV10 band edges and Berry phase of a crystal that repeats the film's middle in VASP (5 atoms): 142 s on 32 vCPUs (AMD EPYC)."]}